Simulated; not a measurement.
{"formula": "La3Pd2Sn4", "space_group": "C2/m", "property": "relaxed structure and formation energy", "method": {"name": "r²SCAN", "program": "dft", "known_error": "On alloys and other crystals with few anions or none in our tests, it missed measured formation enthalpies by 0.05 eV per atom and volumes by 1.5% on average. Its competing phases and elements may have used any of our builds. Put on one zero, their energies agreed within 0.13 meV per atom in nine of ten, but about one magnetic run in fifty ended in another state."}, "notes": ["A learned potential took the relaxation's first steps, and DFT finished it. No distortion of lower symmetry was looked for, except any that an order of spins or orbitals brings, so the crystal may be unstable against one.", "The values with spin–orbit coupling rest on a further run, with no atom moved. All the others leave it out.", "The hull is built from a list of measured and predicted phases of these elements, in the same method. Most of those were relaxed by a learned potential and then loosely by DFT, which in a few left the potential's cell as it was.", "In our tests the cohesive energies of 22 transition metals missed by 0.4 eV per atom on average, and a compound carries its elements' errors in proportion.", "The states at the Fermi level are averaged over about 0.1 eV.", "A label such as La1 counts that element's sites, in the structure's order.", "The formation energy is relative to double hcp La, fcc Pd (ferromagnetic in r²SCAN, unlike the real metal; the moments lower that metal by about 10 meV per Pd atom) and grey Sn.", "Our list of phases has no other structure of this formula, so none was compared.", "r²SCAN puts grey tin, the reference for Sn, about 0.1 eV per atom too far below white tin, the metal (against the real difference in Mehl et al., arXiv:2010.07168). So a metal's formation energy can be about 0.1 eV too high for each Sn atom, as our fit to measured intermetallics also finds, with a wide scatter. That changes its energy above the hull only where elemental Sn is a competing phase."], "values": {"formation_energy_eV_per_atom": -0.902, "energy_above_hull_meV_per_atom": 15, "cohesive_energy_eV_per_atom": 4.57, "band_gap_eV": 0.0, "states_at_fermi_level_per_eV_per_atom": 0.49, "unenhanced_sommerfeld_coefficient_mJ_per_K2_per_mol_of_atoms": 1.16, "density_g_per_cm3": 7.64, "volume_Å3_per_atom": 26.66, "magnetic_order": "none", "formation_energy_with_spin_orbit_eV_per_atom": -0.903, "band_gap_with_spin_orbit_eV": 0.0, "states_at_fermi_level_with_spin_orbit_per_eV_per_atom": 0.49, "dimensions_of_bonding": 3, "is_polar": false, "nearest_neighbours_Å": {"Pd–Sn": 2.71, "La–Pd": 3.15, "La–Sn": 3.32}, "neighbours": {"La1": "8 Sn (4 at 3.32, 2 at 3.46 and 2 at 3.65 Å)", "La2": "4 Pd (1 at 3.15, 2 at 3.27 and 1 at 3.67 Å), 8 Sn at 3.37 to 3.61 Å and 1 La at 3.91 Å", "Pd": "4 Sn (2 at 2.71, 1 at 2.74 and 1 at 2.84 Å), 4 La (1 at 3.15, 2 at 3.27 and 1 at 3.67 Å) and 2 Pd at 3.31 Å", "Sn1": "3 Pd (2 at 2.71 and 1 at 2.84 Å), 1 Sn at 3.09 Å and 6 La at 3.39 to 3.61 Å", "Sn2": "1 Pd at 2.74 Å, 2 Sn at 3.01 Å and 6 La at 3.32 to 3.65 Å"}, "lowest_mixture_of_other_formulas": [{"formula": "La4Pd2Sn5", "space_group": "C2/m", "share_of_atoms": 0.698, "formation_energy_eV_per_atom": -0.923, "structure_is_by_analogy": true}, {"formula": "La3Pd4Sn6", "space_group": "Pnma", "share_of_atoms": 0.206, "formation_energy_eV_per_atom": -0.867, "structure_is_from": "the Materials Project"}, {"formula": "LaPdSn", "space_group": "P-62m", "share_of_atoms": 0.095, "formation_energy_eV_per_atom": -0.985, "structure_is_from": "the Materials Project"}], "energy_above_that_mixture_meV_per_atom": 15}, "structure": {"cell": {"a": 11.685, "b": 4.714, "c": 9.049, "beta": 105.65}, "sites": [["La", "2a", 0, 0, 0], ["La", "4i", 0.3701, 0, 0.3112], ["Pd", "4i", 0.3062, 0, 0.6277], ["Sn", "4i", 0.0863, 0, 0.3974], ["Sn", "4i", 0.2919, 0, 0.9248]], "relaxed_in": "r²SCAN", "before_relaxation": {"source": "a calculated one from the Alexandria database", "space_group": "C2/m", "cell": {"a": 11.611, "b": 4.758, "c": 9.078, "beta": 106.33}, "sites": [["La", "2a", 0, 0, 0], ["La", "4i", 0.3689, 0, 0.3114], ["Pd", "4i", 0.3095, 0, 0.6313], ["Sn", "4i", 0.085, 0, 0.3969], ["Sn", "4i", 0.2924, 0, 0.9262]]}}, "notes_on_the_results": {"notes": ["The relaxed crystal is itself among the listed phases, one from Alexandria.", "No lower state came from starting with parallel or opposed spins."]}, "run_times": {"relaxation_and_ground_state": ["The learned potential PET-MAD, first guess at the structure, which DFT may not use (9 atoms): 15 s on 4 vCPUs (AMD EPYC).", "r²SCAN single point, 3 runs (9 atoms): from 13 s (162 k-points, light settings) to 23 s (50 k-points, spin-polarised) on 4 vCPUs (AMD EPYC), summing to 50 s.", "r²SCAN single point, 9 runs: from 8 s (9 atoms, 162 k-points, spin-polarised, light settings) to 23 s (18 atoms, 90 k-points, spin-polarised, light settings) on 16 vCPUs (AMD EPYC), summing to 2.4 min.", "r²SCAN relaxation (9 atoms, 192 k-points, 6 steps): 15 s on 16 vCPUs (AMD EPYC).", "r²SCAN single point with band energies (9 atoms, 200 k-points, bands at 282 k-points): 20 s on 16 vCPUs (AMD EPYC).", "r²SCAN single point with density of states (9 atoms, 100 k-points, 800-point k-mesh for the density of states): 14 s on 16 vCPUs (AMD EPYC).", "r²SCAN+SOC single point with density of states (9 atoms, 100 k-points, 800-point k-mesh for the density of states): 45 s on 16 vCPUs (AMD EPYC).", "Together these used 67 vCPU-minutes."]}}